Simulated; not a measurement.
{"property": "adsorption energy", "adsorbate": "SiMe2Cl2", "adsorbate_name": "dichlorodimethylsilane", "adsorbate_formula": "C2H6Cl2Si", "surface": "bare Cu(111)", "series": ["Adsorption of the methylchlorosilanes on bare Cu(111), changing the number of Cl", "Adsorption of SiMe2Cl2 on the close-packed faces of bare metals, changing the metal", "Adsorption of SiMe2Cl2 on the metals, nitrides and oxides that meet in selective deposition, changing the surface"], "definition": "The energy of the slab with one adsorbate, less those of the relaxed clean slab and the free adsorbate, so that a negative one means binding. It has no zero-point, thermal or spin–orbit term.", "method": "Plane-wave PAW DFT, with a dipole correction and Gaussian smearing of 0.2 eV, extrapolated to none. r²SCAN+rVV10 relaxed the slabs at a cutoff of 570 eV with a shifted 2×2 mesh, and their energies are single points with a shifted 4×4 mesh. rev-vdW-DF2 and vdW-DF2 each relaxed the lowest structure and its references again, with no search of its own (so a looser form may be lower in it) and with the slab scaled to its own lattice, at 510 eV (570 for vdW-DF2). The free adsorbate is in a box, at Γ with 0.01 eV of smearing, relaxed from a conformer that the learned potential OrbMol chose. The DFT code's cutoffs are the middle of a smooth edge, and its single points have its search for lower electronic states. The slab's runs have no spin.", "slab": "The slab was cut from the bulk crystal, with 4 atomic layers. The lowest 2 are held at the bulk's places. Its cell has 64 Cu, and one adsorbate on one side, which is 1.14 per nm².", "search": "The learned potential PET-MAD with D3 and another learned potential proposed poses from 240 starts and 48 further moves. DFT took a few steps in 10 trials, and went on to relax 4. The search was for the whole molecule, and didn't look for its reactions, whose products may lie much lower. Starts were put in contact, so a barrier may lie between the gas and a structure here.", "known_errors": "Against 16 measured energies of NH₃ and small organic molecules on Cu, Ag, Au and Pt, r²SCAN+rVV10 failed our check. It missed them by 0.22 eV on average (31% of their mean), always binding too strongly, and changes between like cases by 0.22 eV (42%). The other methods' errors in the energies were 11% in rev-vdW-DF2, 34% in vdW-DF2 and 55% in RPBE (4 cases). None of those adsorbates had Cl or Si. Against the RPA on its own structures, on Cu, Ru, Mo and TiN, r²SCAN+rVV10 bound molecules more strongly by 0.42 eV on average (44%, in 38 cases), and atoms and radicals by 0.45 eV (12%, in 17). rev-vdW-DF2 did so by 21% and 13%. In 70 random cases, two searches that were at least as thorough as this one differed by over 0.05 eV in five (by up to 1.2 eV, or about 50%), and in a sixth only one of them found a minimum with the molecule whole. So a lower structure is missed in a few per cent or more. In 25 cases, 1.3 to 2 times the area moved the energy by 0.02 eV on average (1%), and 0.19 at most. On ten metallic faces two more held layers moved CO's and O's energies by 0.06 eV on average (2%), and by 0.13 at most.", "adsorption_energy_eV": {"r²SCAN+rVV10": -0.55, "rev-vdW-DF2": -0.42, "vdW-DF2": -0.38}, "agreement": "The 3 functionals agree on the sign. They span 0.17 eV, or 31% of r²SCAN+rVV10's value.", "lower_product_from_another_start": {"about": "So in r²SCAN+rVV10 the whole adsorbate is at best metastable. The barrier to this wasn't calculated and may be high, and other products may lie lower.", "binding": "It is split into C2H6ClSi (bonded to the surface's Cu) and Cl (bonded to the surface's Cu). Within the adsorbate 1 Si–Cl bond opened.", "energy_from_the_same_zero_eV": {"r²SCAN+rVV10": -1.21, "rev-vdW-DF2": -0.81, "vdW-DF2": -0.22}}, "log10_of_the_desorption_rate_per_s": {"about": "Only an estimate, which takes the binding energy for the barrier. Its prefactor of 1e16 per second is assumed, and could be off by two or three powers of ten. Each 0.1 eV of error in the energy is about another, and r²SCAN+rVV10 mostly binds too strongly, so the true rate is probably higher, and may lie outside the range. A reaction may come first.", "150 °C": {"r²SCAN+rVV10": 9, "range_over_the_functionals": [9, 11]}, "300 °C": {"r²SCAN+rVV10": 11, "range_over_the_functionals": [11, 13]}}, "in_r²SCAN+rVV10": {"geometry": {"about": "A bond here is a distance within 0.4 Å of the sum of two covalent radii, or 0.3 Å with H, and a partial one within about 0.7 Å.", "binding": "Its Cl is near enough to the surface's Cu for a long or partial bond.", "bonds_to_the_surface": {"adsorbate Cl (which had bonds to 1 Si) to surface Cu": {"ang": [2.93], "bond_index_ICOBI": [0.04]}}, "height_of_its_lowest_Cl_over_the_outermost_Cu_ang": 2.94, "its_most_changed_bonds_free_and_adsorbed_ang": {"Si–Cl": [[2.058, 2.071], [2.059, 2.071]]}, "largest_move_in_the_slab_but_for_H_ang": {"Cu": 0.03}, "shortest_distance_to_its_periodic_images_ang": 6.22}, "parts_of_the_energy_eV": {"straining_the_slab": 0.01, "straining_the_adsorbate": 0.01, "between_its_periodic_images_without_the_slab": 0.0, "joining_the_two_in_those_shapes": -0.57}, "rVV10's_term_within_the_whole_eV": -0.41, "bader_charges_e": {"net_on_the_adsorbate's_atoms": -0.02, "at_its_closest_bonds_before_and_after": {"adsorbate Cl (which had bonds to 1 Si)": [-0.79, -0.79], "surface Cu": [-0.03, 0.03]}}, "dipole_of_the_free_adsorbate_debye": 2.35, "work_function_clean_and_covered_eV": [4.93, 3.65], "d_band_centre_of_the_clean_site_from_the_fermi_level_eV": {"Cu": -2.61}, "other_relaxed_structures": [{"binding": "1 of its Cl is bonded to 1 Cu of the surface.", "closest_bonds": ["adsorbate Cl (which had bonds to 1 Si) to surface Cu, 2.69 Å"], "energy_from_the_same_zero_eV": -0.54}], "structure": {"about": "In Å, from the slab's nearest atom, with z along the outward normal.", "cell_ang": [[10.07, 0.0, 0.0], [-5.035, 8.721, 0.0], [0.0, 0.0, 27.0]], "adsorbate": ["Si 1.22 -0.71 3.86", "C 1.67 -0.96 5.64", "H 1.78 0.00 6.14", "H 0.89 -1.54 6.14", "H 2.61 -1.51 5.72", "C -0.35 0.21 3.57", "H -1.19 -0.33 4.01", "H -0.54 0.32 2.50", "H -0.30 1.21 4.01", "Cl 1.11 -2.57 2.96", "Cl 2.79 0.31 2.96"], "nearest_atoms_of_the_slab": ["Cu 0.00 0.00 0.00", "Cu 2.53 0.00 0.05", "Cu 1.26 -2.19 0.05", "Cu -1.25 2.17 0.02", "Cu -2.51 -0.01 0.02", "Cu 1.26 2.18 0.02", "Cu -1.26 -2.19 0.02", "Cu 0.00 -4.37 0.01", "Cu 3.79 2.18 0.01", "Cu 5.06 -0.01 0.01", "Cu 2.53 -4.37 0.01"]}}, "as_the_other_functionals_relaxed_it": {"rev-vdW-DF2": {"lattice_longer_by_percent": 1.3, "binding": "No atom of it is within bonding distance of the surface, and it has no ordinary hydrogen bond.", "distance_from_its_Cl_to_Cu_ang": 3.11}, "vdW-DF2": {"lattice_longer_by_percent": 5.4, "binding": "No atom of it is within bonding distance of the surface, and it has no ordinary hydrogen bond.", "distance_from_its_Cl_to_Cu_ang": 3.5}}, "orbital_levels_from_the_vacuum_eV": {"about": "An empty level within 1.2 eV of the vacuum is left out.", "r²SCAN+rVV10": {"free_adsorbate": {"highest_filled": -7.6}}}, "runs_below": "They are those on the slab with its adsorbate, and any that ran out of memory. The references' had like inputs, and are left out with their warnings. The first steps were stopped after six on purpose, which the DFT code can call a failure.", "run_times": ["relaxations with a learned potential, and not DFT (75 atoms): 26 s on one shared H100.", "search for poses with the learned potential PET-MAD-S 1.6.0 and D3 (75 atoms): 851 s on 16 vCPUs (AMD EPYC).", "r²SCAN+rVV10 first steps from several poses in the DFT code, 3 runs (75 atoms): 415 to 1,048 s each on 8 vCPUs (AMD EPYC).", "r²SCAN+rVV10 relaxation, 3 runs (75 atoms): 96 to 499 s each on 8 vCPUs (AMD EPYC).", "r²SCAN+rVV10 single point, 3 runs (75 atoms): 282 to 659 s each on 16 vCPUs (AMD EPYC).", "rev-vdW-DF2 relaxation, 2 runs (75 atoms): 171 to 504 s each on 8 vCPUs (AMD EPYC).", "rev-vdW-DF2 single point, 2 runs (75 atoms): 95 to 174 s each on 16 vCPUs (AMD EPYC, Intel Xeon).", "vdW-DF2 relaxation, 2 runs (75 atoms): 816 to 817 s each on 8 vCPUs (AMD EPYC).", "vdW-DF2 single point, 2 runs (75 atoms): 124 to 132 s each on 16 vCPUs (AMD EPYC)."]}